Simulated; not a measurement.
{"material": "Ge/Si₀.₁₂₅Ge₀.₈₇₅ on Ge(001)", "family": "junctions of silicon, germanium and tin", "design": {"substrate": "Ge", "face": "001", "first": "Ge", "second": "Si0.125Ge0.875"}, "junction": "Ge/Si₀.₁₂₅Ge₀.₈₇₅ on Ge(001)", "substrate": "Ge", "face": "001", "method": "VASP. Each layer is strained to the substrate's lattice and relaxed in r²SCAN+rVV10. Its band edges are HSE06's, plus the shift that spin–orbit coupling gives the valence edge in r²SCAN. A superlattice of the two, relaxed in r²SCAN, lines them up. An alloy's conduction edge is the centre of its lowest unfolded valley. Its valence edge comes from the centre of its cell's three top levels, split again by the standard three-band formula, with its parents' calculated splitting under this strain and the cell's own strength of spin–orbit coupling.", "check_against_measurements": {"summary": "Against 19 measured junctions on (001), the barrier for holes missed by 0.10 eV on average, which passed narrowly. Most were measured by only one laboratory each, 17 have pure silicon as one side, and only three differ in tin, by up to 10%. The four barriers for electrons all join silicon to alloys with at most 35% germanium, so those in germanium-rich or tin alloys are unchecked, as are junctions of germanium with its tin alloys, the (110) face and the gaps.", "properties": {"barrier for holes": {"bar": "met", "least_change_taken_as_resolved": "0.2 eV"}, "barrier for electrons": {"bar": "missed, with only four measured junctions against the six needed, though those were 0.05 eV off on average", "least_change_taken_as_resolved": "0.2 eV"}}}, "limits": "The atoms are at rest and the interfaces abrupt. Each layer is taken as coherent and uniform, whether or not it could be grown so. This method's gaps are mostly too small, by up to about 0.3 eV in cubic III–V compounds, 0.5 in cubic II–VI ones and 0.9 in ZnO, so it can close a narrow gap that is really open. Against the centre of the top levels in cells of 256 atoms, in r²SCAN without spin–orbit coupling, an alloy's valence edge was mostly within 0.04 eV, but up to 0.12 too low in alloys of very unlike anions, whose highest, partly localised level lay up to 0.18 above it. The small cell also mixes the valleys, so the conduction edge can lie 0.3 eV above the cell's lowest level, and is then uncertain by about 0.1.", "definition": "A barrier is the step in energy that a carrier meets in passing from the first layer into the second, as the mean of the superlattice's two interfaces. For electrons it is the second layer's conduction edge less the first's, and for holes the first layer's valence edge less the second's.", "barriers_eV": {"HSE06": {"electrons": 0.016, "holes": 0.052}, "HSE06 with spin–orbit coupling": {"electrons": 0.016, "holes": 0.079}}, "alignment_as_calculated": "of type I, with both carriers in the first layer, though its smaller barrier is near enough to zero for the method's error to change the type", "first_layer": {"material": "Ge", "cell": "four atoms", "unstrained_a_by_Vegards_law_A": 5.65, "mean_strain_in_plane_percent": 0.0, "strain_along_growth_axis_percent": 0.0, "mean_tensile_stress_in_plane_GPa": -0.0, "mean_bond_lengths_A": {"Ge–Ge": 2.447}, "band_gap_eV": {"HSE06": 0.812, "HSE06 with spin–orbit coupling": 0.716}, "HSE06_valleys_above_conduction_edge_eV": {"L": [-0.0, -0.0, 0.0, 0.0], "Γ": [0.09], "Δ": [0.24, 0.24, 0.24], "X": [0.44, 0.44, 0.44]}, "r2SCAN_splitting_of_top_two_valence_bands_eV": 0.0, "structure_before_relaxing": {"cell_A": [[3.995, 0.0, 0.0], [0.0, 3.995, 0.0], [0.0, 0.0, 5.65]], "symbols": ["Ge", "Ge", "Ge", "Ge"], "positions_A": [[0.0, 0.0, 0.706], [1.998, 0.0, 2.119], [1.998, 1.998, 3.531], [0.0, 1.998, 4.944]]}, "structure_after_relaxing": {"cell_A": [[3.995, 0.0, 0.0], [0.0, 3.995, 0.0], [0.0, 0.0, 5.65]], "symbols": ["Ge", "Ge", "Ge", "Ge"], "positions_A": [[0.0, 0.0, 0.706], [1.998, 0.0, 2.119], [1.998, 1.998, 3.531], [0.0, 1.998, 4.944]]}}, "second_layer": {"material": "Si0.125Ge0.875", "cell": "one special quasirandom structure of 32 atoms", "unstrained_a_by_Vegards_law_A": 5.623, "mean_strain_in_plane_percent": 0.48, "strain_along_growth_axis_percent": -0.44, "mean_tensile_stress_in_plane_GPa": 0.8, "mean_bond_lengths_A": {"Ge–Ge": 2.449, "Si–Ge": 2.41, "Si–Si": 2.374}, "band_gap_eV": {"HSE06": 0.88, "HSE06 with spin–orbit coupling": 0.811}, "HSE06_valleys_above_conduction_edge_eV": {"L": [0.02, 0.0, 0.01, 0.01], "Δ": [0.16, 0.15, 0.05], "X": [0.3, 0.26, 0.2], "Γ": [0.28]}, "splitting_of_top_two_valence_bands_from_its_parents_under_this_strain_eV": 0.045, "small_cells_own_highest_level_above_the_valence_edge_eV": 0.003, "structure_before_relaxing": {"cell_A": [[7.99, 0.0, 0.0], [0.0, 7.99, 0.0], [0.0, 0.0, 11.195]], "symbols": ["Si", "Si", "Ge", "Ge", "Ge", "Ge", "Ge", "Ge", "Ge", "Ge", "Ge", "Ge", "Ge", "Ge", "Ge", "Ge", "Ge", "Ge", "Ge", "Si", "Ge", "Ge", "Ge", "Si", "Ge", "Ge", "Ge", "Ge", "Ge", "Ge", "Ge", "Ge"], "positions_A": [[0.0, 0.0, 0.7], [1.998, 0.0, 2.099], [1.998, 1.998, 3.499], [0.0, 1.998, 4.898], [0.0, 0.0, 6.297], [1.998, 0.0, 7.697], [1.998, 1.998, 9.096], [0.0, 1.998, 10.496], [0.0, 3.995, 0.7], [1.998, 3.995, 2.099], [1.998, 5.993, 3.499], [0.0, 5.993, 4.898], [0.0, 3.995, 6.297], [1.998, 3.995, 7.697], [1.998, 5.993, 9.096], [0.0, 5.993, 10.496], [3.995, 0.0, 0.7], [5.993, 0.0, 2.099], [5.993, 1.998, 3.499], [3.995, 1.998, 4.898], [3.995, 0.0, 6.297], [5.993, 0.0, 7.697], [5.993, 1.998, 9.096], [3.995, 1.998, 10.496], [3.995, 3.995, 0.7], [5.993, 3.995, 2.099], [5.993, 5.993, 3.499], [3.995, 5.993, 4.898], [3.995, 3.995, 6.297], [5.993, 3.995, 7.697], [5.993, 5.993, 9.096], [3.995, 5.993, 10.496]]}, "structure_after_relaxing": {"cell_A": [[7.99, 0.0, 0.0], [0.0, 7.99, 0.0], [0.0, 0.0, 11.196]], "symbols": ["Si", "Si", "Ge", "Ge", "Ge", "Ge", "Ge", "Ge", "Ge", "Ge", "Ge", "Ge", "Ge", "Ge", "Ge", "Ge", "Ge", "Ge", "Ge", "Si", "Ge", "Ge", "Ge", "Si", "Ge", "Ge", "Ge", "Ge", "Ge", "Ge", "Ge", "Ge"], "positions_A": [[0.027, 0.006, 0.728], [1.979, 0.009, 2.077], [2.021, 1.966, 3.492], [0.004, 1.994, 4.892], [-0.0, 0.005, 6.305], [2.007, 0.009, 7.698], [2.022, 1.993, 9.127], [0.005, 1.966, 10.526], [0.0, 3.99, 0.707], [2.006, 3.987, 2.099], [1.997, 6.024, 3.462], [0.004, 5.997, 4.892], [0.004, 3.99, 6.299], [2.002, 3.986, 7.704], [1.999, 5.996, 9.097], [0.006, 6.024, 10.526], [3.968, 0.027, 0.7], [6.013, 0.009, 2.076], [5.969, 1.992, 3.516], [3.99, 1.989, 4.885], [3.995, 0.028, 6.274], [5.983, 0.009, 7.698], [5.97, 1.988, 9.133], [3.992, 1.992, 10.504], [3.994, 3.968, 0.676], [5.984, 3.986, 2.1], [5.992, 5.998, 3.486], [3.99, 6.002, 4.884], [3.99, 3.968, 6.268], [5.987, 3.986, 7.704], [5.993, 6.001, 9.103], [3.992, 5.998, 10.503]]}}, "superlattice_before_relaxing": {"cell_A": [[7.99, 0.0, 0.0], [0.0, 7.99, 0.0], [0.0, 0.0, 33.745]], "symbols": ["Ge", "Ge", "Ge", "Ge", "Ge", "Ge", "Ge", "Ge", "Ge", "Ge", "Ge", "Ge", "Ge", "Ge", "Ge", "Ge", "Ge", "Ge", "Ge", "Ge", "Ge", "Ge", "Ge", "Ge", "Ge", "Ge", "Ge", "Ge", "Ge", "Ge", "Ge", "Ge", "Ge", "Ge", "Ge", "Ge", "Ge", "Ge", "Ge", "Ge", "Ge", "Ge", "Ge", "Ge", "Ge", "Ge", "Ge", "Ge", "Si", "Si", "Ge", "Ge", "Ge", "Ge", "Ge", "Ge", "Ge", "Ge", "Ge", "Ge", "Ge", "Ge", "Ge", "Ge", "Ge", "Ge", "Ge", "Si", "Ge", "Ge", "Ge", "Si", "Ge", "Ge", "Ge", "Ge", "Ge", "Ge", "Ge", "Ge", "Si", "Si", "Ge", "Ge", "Ge", "Ge", "Ge", "Ge", "Ge", "Ge", "Ge", "Si", "Ge", "Ge", "Ge", "Ge"], "positions_A": [[7.99, 7.99, 0.706], [1.998, 7.99, 2.119], [1.998, 1.998, 3.531], [7.99, 1.998, 4.944], [7.99, 7.99, 6.356], [1.998, 7.99, 7.769], [1.998, 1.998, 9.181], [7.99, 1.998, 10.594], [7.99, 7.99, 12.006], [1.998, 7.99, 13.419], [1.998, 1.998, 14.831], [7.99, 1.998, 16.244], [7.99, 3.995, 0.706], [1.998, 3.995, 2.119], [1.998, 5.993, 3.531], [7.99, 5.993, 4.944], [7.99, 3.995, 6.356], [1.998, 3.995, 7.769], [1.998, 5.993, 9.181], [7.99, 5.993, 10.594], [7.99, 3.995, 12.006], [1.998, 3.995, 13.419], [1.998, 5.993, 14.831], [7.99, 5.993, 16.244], [3.995, 7.99, 0.706], [5.993, 7.99, 2.119], [5.993, 1.998, 3.531], [3.995, 1.998, 4.944], [3.995, 7.99, 6.356], [5.993, 7.99, 7.769], [5.993, 1.998, 9.181], [3.995, 1.998, 10.594], [3.995, 7.99, 12.006], [5.993, 7.99, 13.419], [5.993, 1.998, 14.831], [3.995, 1.998, 16.244], [3.995, 3.995, 0.706], [5.993, 3.995, 2.119], [5.993, 5.993, 3.531], [3.995, 5.993, 4.944], [3.995, 3.995, 6.356], [5.993, 3.995, 7.769], [5.993, 5.993, 9.181], [3.995, 5.993, 10.594], [3.995, 3.995, 12.006], [5.993, 3.995, 13.419], [5.993, 5.993, 14.831], [3.995, 5.993, 16.244], [0.027, 0.006, 17.678], [1.979, 0.009, 19.027], [2.021, 1.966, 20.442], [0.004, 1.994, 21.842], [7.99, 0.005, 23.255], [2.007, 0.009, 24.648], [2.022, 1.993, 26.077], [0.005, 1.966, 27.476], [0.0, 3.99, 17.657], [2.006, 3.987, 19.049], [1.997, 6.024, 20.412], [0.004, 5.997, 21.842], [0.004, 3.99, 23.249], [2.002, 3.986, 24.654], [1.999, 5.996, 26.047], [0.006, 6.024, 27.476], [3.968, 0.027, 17.65], [6.013, 0.009, 19.026], [5.969, 1.992, 20.466], [3.99, 1.989, 21.835], [3.995, 0.028, 23.224], [5.983, 0.009, 24.648], [5.97, 1.988, 26.083], [3.992, 1.992, 27.454], [3.994, 3.968, 17.626], [5.984, 3.986, 19.05], [5.992, 5.998, 20.436], [3.99, 6.002, 21.834], [3.99, 3.968, 23.218], [5.987, 3.986, 24.654], [5.993, 6.001, 26.053], [3.992, 5.998, 27.453], [0.027, 0.006, 28.874], [1.979, 0.009, 30.224], [2.021, 1.966, 31.638], [0.004, 1.994, 33.038], [0.0, 3.99, 28.853], [2.006, 3.987, 30.246], [1.997, 6.024, 31.609], [0.004, 5.997, 33.039], [3.968, 0.027, 28.847], [6.013, 0.009, 30.223], [5.969, 1.992, 31.662], [3.99, 1.989, 33.031], [3.994, 3.968, 28.823], [5.984, 3.986, 30.246], [5.992, 5.998, 31.632], [3.99, 6.002, 33.031]]}, "superlattice_after_relaxing": {"cell_A": [[7.99, 0.0, 0.0], [0.0, 7.99, 0.0], [0.0, 0.0, 33.745]], "symbols": ["Ge", "Ge", "Ge", "Ge", "Ge", "Ge", "Ge", "Ge", "Ge", "Ge", "Ge", "Ge", "Ge", "Ge", "Ge", "Ge", "Ge", "Ge", "Ge", "Ge", "Ge", "Ge", "Ge", "Ge", "Ge", "Ge", "Ge", "Ge", "Ge", "Ge", "Ge", "Ge", "Ge", "Ge", "Ge", "Ge", "Ge", "Ge", "Ge", "Ge", "Ge", "Ge", "Ge", "Ge", "Ge", "Ge", "Ge", "Ge", "Si", "Si", "Ge", "Ge", "Ge", "Ge", "Ge", "Ge", "Ge", "Ge", "Ge", "Ge", "Ge", "Ge", "Ge", "Ge", "Ge", "Ge", "Ge", "Si", "Ge", "Ge", "Ge", "Si", "Ge", "Ge", "Ge", "Ge", "Ge", "Ge", "Ge", "Ge", "Si", "Si", "Ge", "Ge", "Ge", "Ge", "Ge", "Ge", "Ge", "Ge", "Ge", "Si", "Ge", "Ge", "Ge", "Ge"], "positions_A": [[7.99, 7.988, 0.714], [2.002, 7.994, 2.116], [1.998, 1.999, 3.53], [7.989, 2.0, 4.939], [7.989, 7.988, 6.348], [1.998, 7.99, 7.767], [1.998, 2.0, 9.181], [7.989, 1.999, 10.592], [7.991, 7.99, 12.001], [1.996, 7.99, 13.413], [1.992, 1.992, 14.828], [7.998, 1.963, 16.262], [7.997, 3.997, 0.702], [2.005, 3.991, 2.11], [2.005, 5.991, 3.521], [7.989, 5.991, 4.927], [7.99, 3.998, 6.35], [1.997, 3.996, 7.766], [1.999, 5.991, 9.182], [7.989, 5.992, 10.592], [7.988, 3.996, 12.008], [1.99, 3.997, 13.425], [1.99, 5.999, 14.833], [7.998, 6.027, 16.276], [3.994, 8.019, 0.692], [5.987, 7.994, 2.115], [5.991, 2.002, 3.525], [3.996, 1.999, 4.941], [3.996, 7.991, 6.353], [5.993, 7.99, 7.766], [5.993, 1.999, 9.179], [3.997, 2.002, 10.598], [3.996, 7.99, 12.005], [5.996, 7.99, 13.414], [6.001, 1.985, 14.84], [3.991, 1.99, 16.234], [3.986, 3.966, 0.666], [5.984, 3.991, 2.096], [5.984, 5.989, 3.516], [3.996, 5.991, 4.941], [3.995, 3.995, 6.354], [5.993, 3.996, 7.765], [5.992, 5.992, 9.18], [3.997, 5.989, 10.597], [3.999, 3.996, 12.022], [6.002, 3.997, 13.44], [6.003, 6.006, 14.846], [3.991, 6.001, 16.236], [0.029, 0.007, 17.671], [1.976, 0.005, 19.028], [2.021, 1.966, 20.438], [0.004, 1.994, 21.84], [7.99, 0.008, 23.258], [2.007, 0.01, 24.65], [2.023, 1.993, 26.08], [0.005, 1.966, 27.479], [0.001, 3.988, 17.645], [2.002, 3.99, 19.047], [1.99, 6.024, 20.416], [0.004, 5.997, 21.852], [0.004, 3.987, 23.253], [2.003, 3.985, 24.656], [1.999, 5.997, 26.049], [0.005, 6.024, 27.48], [3.966, -0.0, 17.66], [6.017, 0.005, 19.025], [5.968, 1.992, 20.461], [3.99, 1.989, 21.832], [3.995, 0.028, 23.223], [5.982, 0.01, 24.65], [5.968, 1.988, 26.087], [3.991, 1.992, 27.457], [3.994, 3.996, 17.633], [5.989, 3.99, 19.047], [5.998, 5.998, 20.439], [3.989, 6.001, 21.832], [3.99, 3.967, 23.217], [5.986, 3.985, 24.656], [5.992, 6.001, 26.056], [3.992, 5.997, 27.457], [0.026, 0.006, 28.877], [1.979, 0.009, 30.225], [2.02, 1.962, 31.644], [0.005, 1.992, 33.049], [-0.0, 3.989, 28.859], [2.007, 3.985, 30.251], [1.999, 6.026, 31.609], [0.005, 5.998, 33.035], [3.968, 0.028, 28.849], [6.012, 0.009, 30.226], [5.969, 1.989, 31.67], [3.988, 1.984, 33.038], [3.994, 3.966, 28.827], [5.983, 3.984, 30.253], [5.99, 5.999, 31.635], [3.988, 6.006, 33.036]]}, "run_times": ["r²SCAN+rVV10 relaxation of a strained layer in VASP, 2 runs (4 to 32 atoms): 76 to 2,855 s each on 16 vCPUs (AMD EPYC, Intel Xeon).", "r²SCAN and HSE06 levels of a strained layer in VASP, 2 runs (4 to 32 atoms): 237 to 2,875 s each on 16 vCPUs (Intel Xeon).", "r²SCAN levels of a strained layer, without and with spin–orbit coupling, in VASP, 2 runs (4 to 32 atoms): 44 to 1,205 s each on 16 vCPUs (AMD EPYC).", "r²SCAN relaxation of the superlattice in VASP (96 atoms): 1,357 s on 60 vCPUs (AMD EPYC)."]}